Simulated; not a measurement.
{"series": "The Ir–Sc system: Hall coefficients", "what_changes": "the structure, and the share of Sc where the formulas differ", "about": "These values are gathered from the members' own records, and the series may have further members that aren't given here. A pair of members is compared in the methods that have both. The methods disagree on it if two put it in opposite orders, each by more than any stated margin, and it's otherwise too close to tell if one is within that margin. Signs are counted likewise. A percentage is null where the mean size is within the margin. Agreement between methods doesn't show that they're right.", "quantities": [{"quantity": "the mean weak-field Hall coefficient at 295 K, for equal mean free paths, in 1e-10 m³/C", "methods_and_checks": ["Plane-wave PAW DFT, on perfect crystals at zero pressure, some of which may really be disordered, or stable only at another pressure or temperature. The main method is r²SCAN. Every method takes the main one's 0 K lattice. The transport is semiclassical, and the scattering isn't calculated: all states are assumed to have equal paths. The mean is a third of the Hall tensor's trace, and is negative for electrons. Our Hall coefficients missed their lab check, which was fixed beforehand for equal paths. In 15 nonmagnetic compounds at room temperature, two of them silicides and none an aluminide, the main method's differed from the measured ones by a median 59%, with one sign wrong, and 5 of 14 elements' signs were wrong too. For equal times the compounds' differed by 57%, with no sign wrong. With the phonons' own scattering they differed by 39%, with no sign wrong, in the 14 that gave a value. Most of the measurements are of films or were read off figures, and three doubtful ones were left out. Other studies of three of our worst misses, which we looked for only afterwards, differ from those used by up to tenfold and lie nearer to ours, so these figures may overstate our errors up to twofold."], "members": [{"member": "ScIr3 (Pm-3m)", "note": "In HSE06 the program warned of a possible lower state, with a gap or unpaired spins, though true metals can get that warning too. None was searched for.", "r²SCAN": 0.497, "PBEsol": 0.462, "LAK": 0.539, "HSE06": 0.472, "r²SCAN with spin–orbit coupling": 0.538}, {"member": "ScIr2 (Fd-3m)", "note": "In HSE06 the program warned of a possible lower state, with a gap or unpaired spins, though true metals can get that warning too. None was searched for. Its lattice has imaginary harmonic phonons at 295 K in r²SCAN, of up to 6.2i meV. Whether the real crystal keeps this structure wasn't calculated. The mean Hall coefficient's sign depends on the scattering: r²SCAN's for equal paths is the opposite of that for equal times, and so may be wrong.", "r²SCAN": 4.73, "PBEsol": 4.25, "LAK": 4.71, "HSE06": 4.9, "r²SCAN with spin–orbit coupling": -1.14}, {"member": "ScIr (Pm-3m)", "note": "In r²SCAN its bands' parts of the mean Hall coefficient for equal paths nearly cancel, so unequal scattering could change even its sign.", "r²SCAN": 1.67, "PBEsol": 2.14, "LAK": -1.08, "HSE06": -3.69, "r²SCAN with spin–orbit coupling": 6.34}, {"member": "Sc2Ir (Fd-3m)", "note": "In HSE06 the program warned of a possible lower state, with a gap or unpaired spins, though true metals can get that warning too. None was searched for. In r²SCAN with spin–orbit coupling the Hall tensor's terms change sharply with energy, which our row of energies may not resolve, so at 295 K it may be 10% off or more.", "r²SCAN": -5.85, "PBEsol": -7.29, "LAK": -3.26, "HSE06": -9.1, "r²SCAN with spin–orbit coupling": -5.55}], "agreement": {"margin": 0.05, "all methods": {"on_each_member's_sign": {"agree": 2, "disagree": 2}, "on_each_pair's_order": {"agree": 3, "disagree": 3}}, "PBEsol against r²SCAN": {"on_each_member's_sign": {"agree": 4, "disagree": 0}, "on_each_pair's_order": {"agree": 6, "disagree": 0}, "mean_difference": -0.371, "mean_absolute_difference_as_percent_of_the_mean_size": 19.0, "mean_absolute_difference_in_changes_between_members_as_percent_of_their_mean_size": 18.8}, "LAK against r²SCAN": {"on_each_member's_sign": {"agree": 3, "disagree": 1}, "on_each_pair's_order": {"agree": 5, "disagree": 1}, "mean_difference": -0.0345, "mean_absolute_difference_as_percent_of_the_mean_size": 42.4, "mean_absolute_difference_in_changes_between_members_as_percent_of_their_mean_size": 48.9}, "HSE06 against r²SCAN": {"on_each_member's_sign": {"agree": 3, "disagree": 1}, "on_each_pair's_order": {"agree": 5, "disagree": 1}, "mean_difference": -2.12, "mean_absolute_difference_as_percent_of_the_mean_size": 69.1, "mean_absolute_difference_in_changes_between_members_as_percent_of_their_mean_size": 60.2}, "r²SCAN with spin–orbit coupling against r²SCAN": {"on_each_member's_sign": {"agree": 3, "disagree": 1}, "on_each_pair's_order": {"agree": 4, "disagree": 2}, "mean_difference": -0.215, "mean_absolute_difference_as_percent_of_the_mean_size": 85.4, "mean_absolute_difference_in_changes_between_members_as_percent_of_their_mean_size": 96.9}}}, {"quantity": "the mean weak-field Hall coefficient at 295 K, for equal relaxation times, in 1e-10 m³/C", "methods_and_checks": ["Plane-wave PAW DFT, on perfect crystals at zero pressure, some of which may really be disordered, or stable only at another pressure or temperature. The main method is r²SCAN. Every method takes the main one's 0 K lattice. The transport is semiclassical, and the scattering isn't calculated: all states are assumed to have equal times. The mean is a third of the Hall tensor's trace, and is negative for electrons. Our Hall coefficients missed their lab check, which was fixed beforehand for equal paths. In 15 nonmagnetic compounds at room temperature, two of them silicides and none an aluminide, the main method's differed from the measured ones by a median 59%, with one sign wrong, and 5 of 14 elements' signs were wrong too. For equal times the compounds' differed by 57%, with no sign wrong. With the phonons' own scattering they differed by 39%, with no sign wrong, in the 14 that gave a value. Most of the measurements are of films or were read off figures, and three doubtful ones were left out. Other studies of three of our worst misses, which we looked for only afterwards, differ from those used by up to tenfold and lie nearer to ours, so these figures may overstate our errors up to twofold."], "members": [{"member": "ScIr3 (Pm-3m)", "note": "In HSE06 the program warned of a possible lower state, with a gap or unpaired spins, though true metals can get that warning too. None was searched for.", "r²SCAN": 1.2, "PBEsol": 1.28, "LAK": 1.25, "HSE06": 1.49, "r²SCAN with spin–orbit coupling": 1.13}, {"member": "ScIr2 (Fd-3m)", "note": "In HSE06 the program warned of a possible lower state, with a gap or unpaired spins, though true metals can get that warning too. None was searched for. Its lattice has imaginary harmonic phonons at 295 K in r²SCAN, of up to 6.2i meV. Whether the real crystal keeps this structure wasn't calculated. The mean Hall coefficient's sign depends on the scattering: r²SCAN's for equal paths is the opposite of that for equal times, and so may be wrong.", "r²SCAN": -5.45, "PBEsol": -5.26, "LAK": -6.66, "HSE06": -5.96, "r²SCAN with spin–orbit coupling": -15.1}, {"member": "ScIr (Pm-3m)", "note": "In r²SCAN its bands' parts of the mean Hall coefficient for equal paths nearly cancel, so unequal scattering could change even its sign.", "r²SCAN": 7.53, "PBEsol": 8.13, "LAK": 5.94, "HSE06": 1.01, "r²SCAN with spin–orbit coupling": 16.4}, {"member": "Sc2Ir (Fd-3m)", "note": "In HSE06 the program warned of a possible lower state, with a gap or unpaired spins, though true metals can get that warning too. None was searched for. In r²SCAN with spin–orbit coupling the Hall tensor's terms change sharply with energy, which our row of energies may not resolve, so at 295 K it may be 10% off or more.", "r²SCAN": -10.3, "PBEsol": -12.3, "LAK": -5.32, "HSE06": -15.1, "r²SCAN with spin–orbit coupling": -11.8}], "agreement": {"margin": 0.05, "all methods": {"on_each_member's_sign": {"agree": 4, "disagree": 0}, "on_each_pair's_order": {"agree": 4, "disagree": 2}}, "PBEsol against r²SCAN": {"on_each_member's_sign": {"agree": 4, "disagree": 0}, "on_each_pair's_order": {"agree": 6, "disagree": 0}, "mean_difference": -0.282, "mean_absolute_difference_as_percent_of_the_mean_size": 11.7, "mean_absolute_difference_in_changes_between_members_as_percent_of_their_mean_size": 13.2}, "LAK against r²SCAN": {"on_each_member's_sign": {"agree": 4, "disagree": 0}, "on_each_pair's_order": {"agree": 5, "disagree": 1}, "mean_difference": 0.558, "mean_absolute_difference_as_percent_of_the_mean_size": 32.0, "mean_absolute_difference_in_changes_between_members_as_percent_of_their_mean_size": 34.9}, "HSE06 against r²SCAN": {"on_each_member's_sign": {"agree": 4, "disagree": 0}, "on_each_pair's_order": {"agree": 5, "disagree": 1}, "mean_difference": -2.88, "mean_absolute_difference_as_percent_of_the_mean_size": 49.5, "mean_absolute_difference_in_changes_between_members_as_percent_of_their_mean_size": 41.1}, "r²SCAN with spin–orbit coupling against r²SCAN": {"on_each_member's_sign": {"agree": 4, "disagree": 0}, "on_each_pair's_order": {"agree": 5, "disagree": 1}, "mean_difference": -0.588, "mean_absolute_difference_as_percent_of_the_mean_size": 82.1, "mean_absolute_difference_in_changes_between_members_as_percent_of_their_mean_size": 94.8}}}, {"quantity": "the mean weak-field Hall coefficient at 295 K, for the phonons' own scattering, in 1e-10 m³/C", "methods_and_checks": ["Plane-wave PAW DFT, on perfect crystals at zero pressure, some of which may really be disordered, or stable only at another pressure or temperature. The main method is r²SCAN. The linearised Boltzmann equation was solved at 295 K, at each functional's own 0 K lattice and without spin–orbit coupling, with harmonic phonons and their couplings from density-functional perturbation theory. It leaves out thermal expansion, anharmonicity, defects and all other scattering. The mean is a third of the Hall tensor's trace, and is negative for electrons. Our Hall coefficients missed their lab check, which was fixed beforehand for equal paths. In 15 nonmagnetic compounds at room temperature, two of them silicides and none an aluminide, the main method's differed from the measured ones by a median 59%, with one sign wrong, and 5 of 14 elements' signs were wrong too. For equal times the compounds' differed by 57%, with no sign wrong. With the phonons' own scattering they differed by 39%, with no sign wrong, in the 14 that gave a value. Most of the measurements are of films or were read off figures, and three doubtful ones were left out. Other studies of three of our worst misses, which we looked for only afterwards, differ from those used by up to tenfold and lie nearer to ours, so these figures may overstate our errors up to twofold."], "members": [{"member": "ScIr3 (Pm-3m)", "note": "In HSE06 the program warned of a possible lower state, with a gap or unpaired spins, though true metals can get that warning too. None was searched for.", "r²SCAN": 1.46, "PBEsol": 1.38, "RPBE": 1.47}, {"member": "ScIr2 (Fd-3m)", "note": "In HSE06 the program warned of a possible lower state, with a gap or unpaired spins, though true metals can get that warning too. None was searched for. Its lattice has imaginary harmonic phonons at 295 K in r²SCAN, of up to 6.2i meV. Whether the real crystal keeps this structure wasn't calculated. There's no value in r²SCAN."}, {"member": "ScIr (Pm-3m)", "note": "In r²SCAN the program puts the Hall tensor's numerical error at over 5%. In r²SCAN, PBEsol and RPBE the resistivity hadn't converged with the scattering's mesh.", "r²SCAN": 0.731, "PBEsol": 2.64, "RPBE": 2.31}], "agreement": {"margin": 0.05, "all methods": {"on_each_member's_sign": {"agree": 2, "disagree": 0}, "on_each_pair's_order": {"agree": 0, "disagree": 1}}, "PBEsol against r²SCAN": {"on_each_member's_sign": {"agree": 2, "disagree": 0}, "on_each_pair's_order": {"agree": 0, "disagree": 1}, "mean_difference": 0.915, "mean_absolute_difference_as_percent_of_the_mean_size": 90.8, "mean_absolute_difference_in_changes_between_members_as_percent_of_their_mean_size": 272.8}, "RPBE against r²SCAN": {"on_each_member's_sign": {"agree": 2, "disagree": 0}, "on_each_pair's_order": {"agree": 0, "disagree": 1}, "mean_difference": 0.795, "mean_absolute_difference_as_percent_of_the_mean_size": 72.5, "mean_absolute_difference_in_changes_between_members_as_percent_of_their_mean_size": 215.2}}}, {"quantity": "the transverse magnetoresistance at 295 K, in 10 T and for a path of 10 nm, in %", "methods_and_checks": ["Plane-wave PAW DFT, on perfect crystals at zero pressure, some of which may really be disordered, or stable only at another pressure or temperature. The main method is r²SCAN. Every method takes the main one's 0 K lattice. The transport is semiclassical, and the scattering isn't calculated: all states are assumed to have equal paths. It's a mean over three axes at right angles, and has no lab check."], "members": [{"member": "ScIr3 (Pm-3m)", "note": "In HSE06 the program warned of a possible lower state, with a gap or unpaired spins, though true metals can get that warning too. None was searched for.", "r²SCAN": 1.2, "PBEsol": 1.1, "LAK": 1.3, "HSE06": 0.78, "r²SCAN with spin–orbit coupling": 0.68}, {"member": "ScIr2 (Fd-3m)", "note": "In HSE06 the program warned of a possible lower state, with a gap or unpaired spins, though true metals can get that warning too. None was searched for. Its lattice has imaginary harmonic phonons at 295 K in r²SCAN, of up to 6.2i meV. Whether the real crystal keeps this structure wasn't calculated.", "r²SCAN": 4.4, "PBEsol": 4.6, "LAK": 4.2, "HSE06": 4.2, "r²SCAN with spin–orbit coupling": 2.1}, {"member": "ScIr (Pm-3m)", "r²SCAN": 4.8, "PBEsol": 4.8, "LAK": 5.3, "HSE06": 4.7, "r²SCAN with spin–orbit coupling": 4.7}, {"member": "Sc2Ir (Fd-3m)", "note": "In HSE06 the program warned of a possible lower state, with a gap or unpaired spins, though true metals can get that warning too. None was searched for.", "r²SCAN": 2.7, "PBEsol": 2.6, "LAK": 3.4, "HSE06": 2.3, "r²SCAN with spin–orbit coupling": 2.4}], "agreement": {"margin": 0.01, "all methods": {"on_each_member's_sign": {"agree": 4, "disagree": 0}, "on_each_pair's_order": {"agree": 5, "disagree": 1}}, "PBEsol against r²SCAN": {"on_each_member's_sign": {"agree": 4, "disagree": 0}, "on_each_pair's_order": {"agree": 6, "disagree": 0}, "mean_difference": 0.0, "mean_absolute_difference_as_percent_of_the_mean_size": 3.1, "mean_absolute_difference_in_changes_between_members_as_percent_of_their_mean_size": 8.0}, "LAK against r²SCAN": {"on_each_member's_sign": {"agree": 4, "disagree": 0}, "on_each_pair's_order": {"agree": 6, "disagree": 0}, "mean_difference": 0.275, "mean_absolute_difference_as_percent_of_the_mean_size": 11.5, "mean_absolute_difference_in_changes_between_members_as_percent_of_their_mean_size": 24.8}, "HSE06 against r²SCAN": {"on_each_member's_sign": {"agree": 4, "disagree": 0}, "on_each_pair's_order": {"agree": 6, "disagree": 0}, "mean_difference": -0.28, "mean_absolute_difference_as_percent_of_the_mean_size": 8.5, "mean_absolute_difference_in_changes_between_members_as_percent_of_their_mean_size": 9.3}, "r²SCAN with spin–orbit coupling against r²SCAN": {"on_each_member's_sign": {"agree": 4, "disagree": 0}, "on_each_pair's_order": {"agree": 5, "disagree": 1}, "mean_difference": -0.805, "mean_absolute_difference_as_percent_of_the_mean_size": 24.6, "mean_absolute_difference_in_changes_between_members_as_percent_of_their_mean_size": 54.6}}}]}